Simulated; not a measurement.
{"formula": "MgNi3B2", "space_group": "P6_422", "property": "thermal expansion", "method": {"name": "the quasi-harmonic approximation to first order (Grüneisen's relation), by finite displacements in r²SCAN", "program": "The DFT code for the forces and stresses, with our own scripts for the phonons and their sums", "known_error": "In our test of r²SCAN on 24 metals, mostly elements, the mean coefficient near 300 K was typically 10% from the measured one, and nine in ten were within 27%, while along an axis r²SCAN and PBEsol differed by up to 7 × 10⁻⁶/K in seven metals, and by 17 in a layered one."}, "notes": ["The phonons are frozen waves at one special wavevector, in a supercell of 36 atoms, with the crystal pulled and pushed by up to 0.8%.", "The modes and the stiffness are kept as at 0 K, so above 300 K a real crystal's coefficient usually rises further than these do.", "The full quasi-harmonic approximation, which lets the crystal soften as it swells and here, as a simplification, takes each frequency as a straight line in the strain, is no surer than the first order.", "In our test, a finer set of wavevectors typically moved the Grüneisen parameter of a group of modes by under 0.1, but by up to 0.4, and its mean frequency by up to 6%.", "The listed modes are at the volume of 0 K, and their Grüneisen parameters are for pressure from all sides. A single mode's is less sure than a group's, above all at a low frequency.", "In a metal the axes are much less sure than their mean.", "Left out are defects, melting and other changes of phase, and any anharmonicity beyond the modes' shift with strain.", "A mean coefficient is over the directions, and at one temperature unless a range is named. The bulk moduli are Reuss's bound. Those at 0 and 300 K are the static lattice's at those temperatures' volumes, so they have only the softening that comes from swelling. The modes are grouped by frequency, and their Grüneisen parameters are weighted by heat capacity. Those, the thermal pressures and any compliances are at the volume of 0 K with zero-point motion, and the mean coefficient is the thermal pressure over three times the modulus there."], "structure": {"cell": {"a": 4.843, "c": 8.693}, "sites": [["Mg", "3a", 0, 0, 0], ["Ni", "3d", 0.5, 0, 0.5], ["Ni", "6f", 0.5, 0, 0.2076], ["B", "6i", 0.3868, 0.7736, 0]], "relaxed_in": "r²SCAN", "starting_structure": "a calculated one from the Materials Project"}, "values": {"mean_linear_expansion_at_300_K_1e-6_per_K": 9.3, "expansion_by_axis_at_300_K_1e-6_per_K": {"a": 9.7, "b": 9.7, "c": 8.6}, "thermal_pressure_by_axis_at_300_K_MPa_per_K": {"a": 5.5, "b": 5.5, "c": 5.8}, "compliances_at_0_K_per_TPa": {"S11 + S12": 2.27, "S13": -0.5, "S33": 2.44}, "mean_linear_expansion_by_temperature_1e-6_per_K": {"100 K": 3.6, "200 K": 7.5, "300 K": 9.3, "400 K": 10.2, "500 K": 10.7, "700 K": 11.3, "1000 K": 11.6, "1300 K": 11.8}, "mean_linear_expansion_from_300_to_1000_K_1e-6_per_K": 11.0, "fully_quasi_harmonic_expansion_at_300_K_1e-6_per_K": 9.7, "electrons_part_of_expansion_1e-6_per_K": 0.1, "mean_gruneisen_parameter_at_300_K": 1.66, "mean_frequency_by_third_of_the_modes_cm-1": {"lowest": 178, "middle": 270, "highest": 541}, "gruneisen_parameter_by_third_of_the_modes": {"lowest": 1.6, "middle": 1.7, "highest": 1.7}, "part_of_mean_expansion_by_third_of_the_modes_1e-6_per_K": {"lowest": 3.4, "middle": 3.5, "highest": 2.4}, "thermal_pressure_at_300_K_MPa_per_K": 5.6, "zero_point_swelling_percent_of_volume": 0.84, "volume_at_300_K_Å3_per_atom": 9.94, "density_at_300_K_g_per_cm3": 6.18, "static_bulk_modulus_GPa": 207, "bulk_modulus_at_0_K_GPa": 200, "bulk_modulus_at_300_K_GPa": 197, "heat_capacity_at_constant_pressure_at_300_K_J_per_K_mol_atoms": 20.4, "specific_heat_at_300_K_J_per_g_K": 0.552, "electrons_part_of_heat_capacity_J_per_K_mol_atoms": 0.2, "calculated_wavevectors": [{"at": "L", "modes_as_cm-1_and_gruneisen_parameter": [[110, 0.7], [117, 0.9], [143, 1.4], [149, 1.3], [155, 2.3], [157, 1.5], [159, 1.6], [170, 1.42], [177, 1.99], [181, 1.37], [203, 1.31], [203, 1.37], [204, 2.19], [211, 1.78], [212, 1.88], [214, 1.38], [216, 1.35], [217, 2.16], [225, 1.85], [228, 1.55], [233, 1.96], [240, 1.44], [244, 1.56], [247, 1.91], [253, 1.98], [259, 2.15], [260, 1.61], [270, 1.84], [275, 1.7], [279, 1.86], [285, 1.63], [300, 1.78], [302, 1.57], [316, 1.69], [324, 1.18], [325, 1.73], [401, 1.83], [424, 1.67], [427, 1.55], [431, 1.57], [441, 1.55], [453, 1.55], [479, 1.72], [486, 1.59], [495, 1.56], [569, 2.53], [572, 2.52], [585, 2.39], [648, 1.63], [648, 1.68], [649, 1.57], [651, 1.53], [683, 1.51], [700, 1.44]]}]}, "ground_state": {"method": "r²SCAN", "program": "dft", "energy_above_hull_meV_per_atom": 0, "magnetic_order": "none"}, "notes_on_the_results": {"notes": ["The wavevectors were chosen by the learned potentials PET-OMAD and PET-MAD, which give 10.3 and 10.4 × 10⁻⁶/K for the mean coefficient at 300 K, on structures that the potentials relaxed and DFT didn't. In our tests such a set typically missed a denser one's mean coefficient by 1%, and one time in ten by 4%, and an axis by three times as much.", "No mode at these wavevectors has a negative Grüneisen parameter.", "In DFT the crystal has no imaginary mode at the wavevectors that were calculated for these numbers, near the volume that zero-point motion gives it. The electrons are smeared by 0.25 eV, which can hide an instability that comes from states near the Fermi level. The crystal is stable throughout the zone in the learned potentials PET-OMAD, PET-MAD and PET-OMat, on structures that the potentials relaxed and DFT didn't.", "A separate calculation of its harmonic spectrum, by frozen waves, found no imaginary mode at its own wavevectors."]}, "run_times": {"this_property": ["The learned potential PET-OMAD, relaxation, and quasi-harmonic phonons in supercells (18-atom unit cell): 3.9 min on 4 vCPUs (AMD EPYC).", "The learned potential PET-MAD, relaxation, and quasi-harmonic phonons in supercells (18-atom unit cell): 5.6 min on 4 vCPUs (AMD EPYC).", "The learned potential PET-OMat, relaxation, and quasi-harmonic phonons in supercells (18-atom unit cell): 3.9 min on 4 vCPUs (AMD EPYC).", "r²SCAN single point, 14 runs (18 atoms, 320 k-points): from 47 s to 77 s (both of those: 527 eV cutoff) on 4 vCPUs (Intel Xeon), summing to 14 min.", "r²SCAN single point, 60 runs (36 atoms, 96 k-points): 39 s to 2.1 min each on 16 vCPUs, summing to 81 min.", "Together these used 23 vCPU-hours."]}}